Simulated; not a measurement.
{"property": "binding of a point defect to a dislocation", "host": "SiC", "host_structure": "zinc-blende", "dislocation": "30° Shockley partial", "burgers_vector": "1/6⟨112⟩, 1.78 Å long", "line": "⟨110⟩", "glide_plane": "{111}", "core": "C core", "form": "glide set, with its core atoms paired along the line", "defect": "Ti in place of Si", "series": ["Substitutes for Si, and its vacancy, at the 30° Shockley partial (C core) in 3C-SiC, by defect", "Ti in place of Si at the dislocations of 3C-SiC, by dislocation"], "definition": "The defect's energy in the perfect crystal less that at its best place found at the core, each over the same cell without it, so that a positive value means attraction. The defect is defined by the atoms added and removed, and may take any shape. The main value has the Fermi level at the middle of each method's own gap, and on each side the charge that HSE06 makes stable there, among those found. The cores' own bands keep their filling.", "cell": "A periodic cell of 576 atoms, 12.3 Å long along the line, has two straight dislocations of opposite sign, joined by a ribbon of intrinsic stacking fault. Each lies 15 Å from the nearest other, and the cell was strained to cancel its mean stress, except along the line. The two cores are chemically unlike. One dislocation takes the defect.", "method": "Plane-wave PAW DFT in our DFT code, at 0 K, with no vibrations or spin–orbit coupling. Every run has a cutoff of 330 eV (the middle of its fade, and below the program's default for many elements) and Gaussian smearing of 0.01 eV. r²SCAN relaxed the structures, at its own lattice. The values in HSE06 and a dielectric-dependent r²SCAN hybrid (15.3% exact exchange, which is 1/ε∞ in r²SCAN) are single points on those. Each supercell's energy follows our DFT code's search for lower electronic states, magnetic ones included. The reference is a perfect supercell of 576 atoms with the same length along the line. Forces are under 0.02 eV/Å, at the k-point (¼, ¼, ¼). Charged cells have Kumagai and Oba's correction, with r²SCAN's static permittivity (a mean of 9.8), and the two cells are aligned by the potential at the atoms farthest from the cores. A charge counts only where our own test finds its carriers bound to the defect, and not spread through the cell or along a core. A carrier that only a hybrid's own relaxation would trap is missed.", "search": "At the core the learned potential PET-MAD made 67 relaxations, from unlike sites and from random leaps. At each charge of the main search another learned potential relaxed 47 starts. DFT relaxed 22 structures: the lowest of those and some sites picked for their strain or bonding, and at other charges its own lowest and some with a bond opened. The perfect crystal was searched likewise, with 3 in DFT.", "known_errors": "This kind of calculation missed its small check against measurements. In Si, r²SCAN binds neutral O 44% and neutral B 90% more strongly than measured, and neutral Au 53% more weakly, though measurements average over sites. A weaker check of sites, mostly against images of nitride alloys, passed with 9 of 10: in eight cases in GaN, AlN and diamond (four from one experiment) r²SCAN puts the solute on the observed side of the core, as its size alone would, and in GaN it picks the dislocation that gathers more Al, but not the one that gathers more Mg. Binding energies in other hosts, and the charge levels, are unchecked. In 15 repeats, a cell with 1.8 times the atoms changed r²SCAN's binding by 0.025 eV (3%) on average, and by up to 0.08 eV (20%) for a charged dopant in GaAs. In 5, a longer line changed it by 0.016 eV (1%) on average. In 29 random cases, two searches from different seeds, one twice as wide and neither with exchanges of atoms, gave main values within 0.05 eV in 25. For a vacancy and an interstitial in SiC they differed by 0.6 and 0.7 eV (19 and 66%). In 6 cases the energy at some charge differed by over 0.1 eV, so the other charges and the levels are less sure. On 67 bindings in 14 semiconductors, r²SCAN in VASP differed by 0.024 eV (2%) on average, and at most by 0.18 eV (43%), for Cu in InP. That leaves out five in which VASP ended in another spin state, and those in which it gave no value. In 58 tests of r²SCAN, PBEsol and RPBE on small cells, these settings gave forces within 0.5% of those at 600 eV with the default cores.", "charge": {"at_the_core": 0, "in_the_perfect_crystal": 0}, "binding_energy_eV": {"r²SCAN": 0.75, "HSE06": 0.75, "dielectric-dependent r²SCAN hybrid": 0.77}, "agreement": "All find attraction. They span 0.02 eV, or 3% of their mean size.", "by_charge": {"+2": {"r²SCAN at the core": "changes the other dislocation's bonds, probably by passing carriers to it", "r²SCAN in the perfect crystal": "leaves holes in a band"}, "0": {"r²SCAN at the core": "4 C at 1.97–2.10 Å, 0.0 μB", "r²SCAN in the perfect crystal": "4 C at 2.00 Å, 0.0 μB", "binding_eV": {"r²SCAN": 0.75, "HSE06": 0.75}}, "−1": {"r²SCAN at the core": "4 C at 1.97–2.09 Å, 1.0 μB, but not stable while the clean core is neutral, so the core itself may hold these carriers", "r²SCAN in the perfect crystal": "not calculated"}, "−2": {"r²SCAN at the core": "4 C at 1.97–2.08 Å, 0.0 μB, but not stable while the clean core is neutral, so the core itself may hold these carriers", "r²SCAN in the perfect crystal": "leaves electrons in a band"}}, "charge_levels": {"about": "Transitions between the charges that count, in eV above the perfect crystal's valence edge, so with no shallow, hydrogen-like ones. HSE06 has only the charges that r²SCAN makes stable in or near its gap, at the core or in the crystal. The core's are given only within the window in which the clean core stays neutral, as judged by the clean array's bands and by opening a bond to trap two carriers.", "r²SCAN": {"crystal's_gap": 1.72, "in_the_perfect_crystal": "none found", "window": [0.49, 1.72], "at_the_core": "none found", "binding_eV_with_the_Fermi_level_at_the_window's_ends": [0.75, 0.75]}, "HSE06": {"crystal's_gap": 2.23, "in_the_perfect_crystal": "none found", "window": [0.53, 2.23], "at_the_core": "none found", "binding_eV_with_the_Fermi_level_at_the_window's_ends": [0.75, 0.75]}}, "by_place": {"about": "r²SCAN's binding at each unlike place that it relaxed, with the charge 0 there and in the perfect crystal.", "columns": ["x from the core's middle (Å)", "y", "the clean site's volume (% over the crystal's)", "nearest atoms", "binding (eV)"], "rows": [[0.2, 2.7, 4.5, "4 C at 1.97–2.10 Å", 0.75], [0.3, 2.7, 6.4, "4 C at 1.97–2.09 Å", 0.71], [1.4, 0.2, 10.7, "4 C at 2.01–2.07 Å", 0.57], [-1.7, 0.2, 10.6, "4 C at 2.02–2.05 Å", 0.55], [1.5, 0.3, -0.3, "4 C at 1.94–2.06 Å", 0.11], [-6.4, -7.3, 0.1, "4 C at 2.00 Å", 0.0, "between the dislocations"], [0.7, -4.9, -3.4, "4 C at 1.93–2.00 Å", -0.23]]}, "structures_in_r²SCAN": {"about": "Of the main states. Atoms are given in Å from the guest, with z along the line, and at the core y normal to {111}. The crystal's nearest neighbours are 1.89 Å apart. A Löwdin charge depends on its basis, and suits only a comparison of the two places.", "clean_core": {"period_ang": 6.16, "in_6.16_ang_of_line": {"rings_of_3_4_5_or_7_atoms": {"5": 3}, "atoms_without_their_four_usual_neighbours": {"C bonded to 1 C and 3 Si": 2}}, "shortest_and_longest_bonds_ang": {"Si–C": [1.81, 1.98], "C–C": [1.74, 1.74]}, "least_and_greatest_bond_angle_deg": [89, 128]}, "at_the_core": {"ang_from_the_core's_middle": 2.7, "side": "away from the extra half-plane (stretched)", "clean_site's_Voronoi_volume_percent_over_the_crystal's": 4.5, "clean_site's_neighbours": {"C": 4}, "electron's_potential_energy_at_the_clean_site_over_the_far_atoms'_eV": -0.24, "nearest_atoms": "4 C at 1.97–2.10 Å", "ang_off_its_site": 0.11, "host_atoms_that_moved_over_0.3_bonds": 0, "Lowdin_charge_e": 1.19, "moment_added_to_the_cell_muB": 0.0, "atoms": ["Ti 0.00 0.00 0.00", "C 1.04 -0.59 -1.57", "C 0.07 2.04 -0.13", "C -1.94 -0.58 -0.41", "C 1.15 -0.63 1.64", "Si 1.19 -2.46 -1.10", "Si -2.71 0.10 1.16", "Si 0.10 0.02 3.01", "Si -0.84 2.61 1.39", "Si 0.06 0.04 -3.17", "Si 2.82 0.09 -1.47", "C -0.41 -3.18 -0.25", "Si 1.87 2.62 -0.03", "Si -0.84 2.62 -1.70", "C -1.74 -0.56 2.68", "Si -2.06 -2.44 -0.60", "Si 2.86 0.08 1.62", "Si 1.29 -2.47 1.82", "Si -2.72 0.09 -1.94"]}, "in_the_perfect_crystal": {"nearest_atoms": "4 C at 2.00 Å", "ang_off_its_site": 0.0, "host_atoms_that_moved_over_0.3_bonds": 0, "Lowdin_charge_e": 1.16, "moment_added_to_the_cell_muB": 0.0, "relaxation_volume_from_the_cell's_pressure_ang3": 5.3, "atoms": ["Ti 0.00 0.00 0.00", "C 0.95 -0.67 -1.63", "C 0.95 -0.67 1.63", "C -1.89 -0.67 0.00", "C 0.00 2.00 0.00", "Si 0.00 0.00 3.10", "Si 0.00 0.00 -3.10", "Si -2.69 0.00 1.55", "Si -0.89 2.53 1.55", "Si -2.69 0.00 -1.55", "Si -0.89 2.54 -1.55", "Si -1.79 -2.53 0.00", "Si 1.79 2.53 0.00", "Si 0.90 -2.53 1.55", "Si 2.69 0.00 1.55", "Si 0.90 -2.53 -1.55", "Si 2.69 0.00 -1.55"]}}, "run_times": ["r²SCAN relaxation of the host alone in the dipole's cell, with a search for lower electronic states, in our DFT code (576 atoms): 290 s on 16 vCPUs (AMD EPYC).", "a search of a defect's sites and shapes, with the learned potential PET-MAD, 2 runs (576 atoms): 184 to 289 s each on 16 vCPUs (AMD EPYC).", "r²SCAN relaxation of the defect in the dipole's cell, with a search for lower electronic states, in our DFT code, 22 runs (576 atoms): 23 to 43 s each on one H100.", "relaxations with a learned potential, and not DFT, 7 runs (576 atoms): 6 to 13 s each on one shared H100.", "r²SCAN relaxation of the host after the guest has left, in the dipole's cell, with a search for lower electronic states, in our DFT code, 2 runs (576 atoms): 20 to 22 s each on one H100.", "HSE06 single point of the defect in the dipole's cell, with a search for lower electronic states, in our DFT code, 3 runs (576 atoms): 37 to 43 s each on one H100.", "HSE06 single point of the host alone in the dipole's cell, with a search for lower electronic states, in our DFT code (576 atoms): 27 s on one H200.", "r²SCAN relaxation of carriers that the clean core traps, in the dipole's cell, with a search for lower electronic states, in our DFT code, 2 runs (576 atoms): 24 to 25 s each on one H100.", "HSE06 single point of carriers that the clean core traps, in the dipole's cell, with a search for lower electronic states, in our DFT code (576 atoms): 36 s on one H100.", "dielectric-dependent r²SCAN hybrid single point of the defect in the dipole's cell, with a search for lower electronic states, in our DFT code (576 atoms): 52 s on one H100.", "dielectric-dependent r²SCAN hybrid single point of the host alone in the dipole's cell, with a search for lower electronic states, in our DFT code (576 atoms): 38 s on one H200.", "r²SCAN relaxation of the host alone in the perfect supercell, with a search for lower electronic states, in our DFT code (576 atoms): 245 s on 16 vCPUs (AMD EPYC).", "r²SCAN relaxation of the defect in the perfect supercell, with a search for lower electronic states, in our DFT code, 3 runs (576 atoms): 22 to 32 s each on one H100.", "HSE06 single point of the defect in the perfect supercell, with a search for lower electronic states, in our DFT code (576 atoms): 35 s on one H100.", "HSE06 single point of the host alone in the perfect supercell, with a search for lower electronic states, in our DFT code (576 atoms): 29 s on one H200.", "dielectric-dependent r²SCAN hybrid single point of the defect in the perfect supercell, with a search for lower electronic states, in our DFT code (576 atoms): 42 s on one H100.", "dielectric-dependent r²SCAN hybrid single point of the host alone in the perfect supercell, with a search for lower electronic states, in our DFT code (576 atoms): 36 s on one H200."]}